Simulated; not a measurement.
{"formula": "InNbO4", "space_group": "P2/c", "property": "relaxed structure and ground state", "method": {"name": "optB88-vdW", "program": "VASP 6.6.1", "in_general": "The crystal is relaxed with density functional theory in VASP, a plane-wave PAW code, using optB88-vdW, a nonlocal van der Waals functional, with spin. DFT starts from a learned potential's guess (PET-MAD or PET-OMat) where that lies near the starting structure, and from the starting structure too where the guess goes far. A few collinear magnetic orders are tried wherever a moment survives, and the relaxation keeps the starting symmetry unless such an order lowers it. All this is at 0 K, for perfectly ordered crystals, without zero-point energy, spin–orbit coupling or a Hubbard U. VASP gives the energies, forces and stresses, and our own optimiser moves the atoms and the cell, with the stress corrected for the finite cutoff."}, "structure": {"cell": {"a": 4.878, "b": 5.845, "c": 5.19, "beta": 91.03}, "sites": [["In", "2e", 0, 0.1811, 0.25], ["Nb", "2f", 0.5, 0.677, 0.25], ["O", "4g", 0.2414, 0.1189, 0.5989], ["O", "4g", 0.2851, 0.398, 0.0617]], "relaxed_in": "optB88-vdW", "starting_structure": "a measured one from the Crystallography Open Database", "before_relaxation": {"space_group": "P2/c", "cell": {"a": 4.835, "b": 5.771, "c": 5.144, "beta": 91.13}, "sites": [["In", "2e", 0, 0.1825, 0.25], ["Nb", "2f", 0.5, 0.6779, 0.25], ["O", "4g", 0.24, 0.118, 0.599], ["O", "4g", 0.283, 0.398, 0.062]]}}, "values": {"volume_Å3_per_atom": 12.33, "density_g_per_cm3": 6.1, "formation_energy_eV_per_atom": -2.482, "band_gap_eV": 3.17, "least_direct_gap_eV": 3.32, "magnetic_order": "none"}, "measured": ["Measured at an unlisted temperature: a = 4.835 Å, b = 5.771 Å, c = 5.144 Å and β = 91.13° (Brixner and Chen, Materials Research Bulletin 15, 607, 1980; COD 1524100). The relaxed volume is 3.1% larger. In the measured cell, the relaxed fractional coordinates put every atom within 0.01 Å of its measured place."], "notes_on_the_results": {"notes": ["Relaxed InNbO₄: space group P2/c, 12 atoms in the primitive cell, 12.33 Å³ per atom, 6.10 g/cm³", "Neighbours: In has 6 O (2 at 2.13, 2 at 2.17 and 2 at 2.26 Å) [InO₆ octahedron, angles 78 to 107°]. Nb has 6 O (2 at 1.90, 2 at 1.99 and 2 at 2.16 Å) [NbO₆ octahedron, uneven bonds, angles 74 to 102°]. O1 has 1 Nb at 1.90 Å and 2 In at 2.17 and 2.26 Å. O2 has 2 Nb at 1.99 and 2.16 Å and 1 In at 2.13 Å. The shortest Nb–Nb distance is 3.32 Å, In–In 3.35 Å and In–Nb 3.63 Å.", "Formation energy: −2.482 eV per atom, from tetragonal In (space group I4/mmm), bcc Nb (space group Im-3m) and O₂ molecules.", "Magnetism: no moments survive from a start with parallel spins.", "Band gap (optB88-vdW): 3.17 eV, indirect, from a point near k = (0.32, 0, −0.26) to a point near k = (0.16, 0, 0.49). The least direct gap is 3.32 eV, at the zone-boundary point k = (0, 0.5, 0). Here k is in the reciprocal axes of the conventional cell."]}, "run_times": {"this_calculation": ["VASP, optB88-vdW single point, 2 runs (12 atoms): 67 s (36 k-points, spin-polarised, light settings) and 2.4 min (150 k-points) on 16 vCPUs (AMD EPYC).", "The learned potential PET-OMat, finite-difference Hessian to precondition DFT's relaxation (12 atoms): 14 s on 4 vCPUs (AMD EPYC).", "VASP, optB88-vdW relaxation (12 atoms, 36 k-points, 3 steps): 2.7 min on 16 vCPUs (AMD EPYC).", "VASP, optB88-vdW single point with band energies (12 atoms, 72 k-points, bands at 253 k-points): 11 min on 16 vCPUs (AMD EPYC).", "Together these used 4.6 vCPU-hours."]}}